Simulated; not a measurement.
{"film": "amorphous Ga–Zn oxide (Ga:Zn = 1:5)", "defect": "one F in place of an O", "series": "F atoms in place of O in amorphous Ga–Zn oxide (Ga:Zn = 1:5), from site to site", "method": "Plane-wave PAW DFT in our DFT code, at the one k-point (¼, ¼, ¼) and at the film's own fixed lattice. r²SCAN found the structures, with the middle of a smooth cutoff at 330 eV in the searches and then at 540 eV. HSE06, DD-PBE0 and HISS are single points at those structures, at 510 eV. DD-PBE0 has 1/ε∞ = 0.288 of exact exchange, by the film's calculated ε∞, and HISS is a double range-separated hybrid. An even number of electrons was relaxed without spin, and then tested for a lower magnetic state in r²SCAN, but not in the hybrids. \"HSE06, relaxed\" is no single point, but has each structure converged again in HSE06. At each charge DFT relaxed starting structures about the site. Where a first round of those gave a form of the wanted sort, with an even number of electrons, a learned potential proposed more. The lowest form of that sort was taken, which needn't be the lowest in the cell. Where hops were searched, it then settled, step by step, into any lower minimum that it reaches with its charge kept, either over less than 0.2 eV or, if that minimum is no hop away, by a way no higher than its lowest hop. The film wasn't annealed about it. At +1 it's the ion F⁻ at the chosen O's site, or within 2.5 Å of it. At −1, r²SCAN searched for a form that traps two further electrons on metals, of which one lies within 4.2 Å of that site or of the ion. Where there is none, or the level (+1/−1) lies over the conduction edge, it's a shallow donor as far as this search shows, and any such trap is at most metastable. Its starts had the ion at or beside its site, so that form and level are for an ion that has had no time to diffuse away. Parting into a neutral vacancy and a distant ion is often lower, and is estimated apart, where both were calculated. That adds the vacancy's formation energy to that of the added ion that is its cell's lowest in r²SCAN, with no interaction or barrier. Charge 0 wasn't searched, since all three traps of one electron that we tested gave it to the band in a larger cell. A formation energy has the Fermi level at the same method's conduction edge, counts F from ½F₂ and O from ½O₂ at rest, and has Kumagai and Oba's correction for a charge's images. A level (q/q′) is the Fermi level at which those charges' lowest forms tie. Unless they say otherwise, levels are counted from the same method's conduction edge in the perfect cell, with its atoms at rest, so a positive one is in the band. The valence edge is that cell's highest filled level, and a level under it means that the holes would rather be in the band. Two charges' forms may lie at different places, and what is calculated from both then includes the energy of that move. The edges are from a 2×2×2 mesh through Γ. Electrons that spread over more than a quarter of the atoms are the band's, and give no value. Atoms' charges and spins, lengths and harmonic wavenumbers are r²SCAN's, the last with all but the defect's own atoms held. A free energy adds the ideal gases, those atoms' modes and an O₂'s spin states, less the chosen O's three modes for each O of the film that those atoms include or replace, and no other change in the film's vibrations or edges. To see whether the glass itself had relaxed, each of r²SCAN's forms was undone and relaxed, which can miss a gain. A form one hop away wasn't, and may include one. It's the end of a hop that was recorded, and others may end lower. In, Ga and Zn count as bonded to O, F or N within 2.65, 2.35 and 2.5 Å, and to Cl within 0.35 more. Two anions are bonded within 2.1 Å, or 2.3 with Cl. A metal's count of O leaves out an added O₂. Its bond to O is broken or made if it passes that length by 0.15 Å on both sides. Coordinates are in Å from the middle of the defect's anions, or from the O that has most of a lone hole, as are a form's distances to the chosen site and to other forms. The film's change leaves out any atom that is added or taken out, with its bonds.", "film's_making": "The film is modelled by 7 cubic, periodic and stoichiometric cells of 150 atoms, with no surface and no hydrogen of their own. A learned potential cooled each from a melt, at 30 K/ps from 1,900 to 700 K, at no pressure. Most compositions were cooled more slowly, but those like this one then tend to crystallise. 1 more of this film's cells was dropped for beginning to crystallise. r²SCAN relaxed the cells to zero pressure, though a cube keeps a shear stress of about 1 GPa, and aged them: it put a vacancy (neutral, and +2) or a proton at each O, or a hydride beside each metal atom, relaxed, undid that and relaxed again, and kept any form that was over 0.04 eV lower with no O–O or metal–metal bond. A wider search can still find lower ones. A sputtered or ALD film isn't made so, and its structure may differ.", "known_errors": "At 30 sites of ten such defects in three compositions, r²SCAN's search was repeated with up to twice the starts and other random shakes. Of their 55 forms, 51 kept their energy within 0.05 eV. The other four differed by 0.3 to 0.5 eV (20 to 35% of r²SCAN's mean gap), two each way, so a search can miss a lower form. The two that fell were among the five traps beside F or Cl, so the level (+1/−1) may well be too high, there by 0.15 eV. In cells four times as large, relaxed again in r²SCAN at the lower cutoff and with no new search, 55 formation energies moved by 0.13 eV, and 39 levels by 0.12 (root mean squares; both about 9% of that gap). Those of charged added O, of two holes and of two trapped electrons moved by up to 0.5. At the same structures, 16 r²SCAN levels differed in VASP by 0.04 eV, and 47 formation energies by 0.08 (root mean squares; 3 and 6% of that gap). From each method's conduction edge, 27 two-electron levels of added O, and of N, F or Cl in an O's place, lay on average 0.60 eV higher in r²SCAN than in the RPA with G₀W₀'s edge, and 0.42 higher in HSE06 (20 and 14% of G₀W₀'s gap). DD-PBE0's and HISS's differed from the RPA's by 2 and 4% of it (root mean squares).", "lab_check": "No energy or level of this defect in an amorphous film was compared with a measurement, so those and their trends with composition are unchecked. In crystals, the enthalpies of making ZnF₂ and GaF₃ from their metals' oxides and F₂, with O₂ given off, were compared with measured ones, at 298 K and with r²SCAN's harmonic modes. HSE06's were 2.5% off (0.05 eV for each F; a root mean square), within our bar of 0.2 eV, r²SCAN's and DD-PBE0's 3%, and HISS's 6%. In crystalline In₂O₃ and ZnO, r²SCAN's search found no form that traps further electrons. That agrees with measured films of In₂O₃ and (Mg,Zn)O, in which F is a shallow donor, though most of their F gives no carrier. HSE06's gap of amorphous InGaZnO₄ is 21% under measured ones, and DD-PBE0's and HISS's are 8 to 9% over.", "cell": {"atoms": "Ga12 Zn60 O78", "side_Å": 12.34, "film's_density_g/cm³": 5.27}, "site": "cell 5, site 117 (Zn4), an O that was chosen at random, apart from its cell's others", "that_O_in_the_perfect_film": {"its_metals_(and_how_many_O_each_has)": "Zn at 1.90 Å (4 O), Zn at 1.95 Å (4 O), Zn at 1.99 Å (4 O), Zn at 2.06 Å (4 O)", "Bader_charge_e": -1.29, "electron's_potential_energy_over_the_mean_at_O_eV": -0.23, "atoms_within_3.5_Å_of_it_xyz": "O 0.00 0.00 0.00; Zn -0.26 0.55 1.80; Zn -0.17 -1.94 -0.02; Zn -0.62 1.13 -1.52; Zn 1.91 0.11 -0.78; O 1.34 1.47 -2.08; O 2.66 0.93 0.76; O -2.38 0.32 -1.72; Zn -3.02 0.60 0.30; O -1.31 -2.49 -1.54; Zn 1.72 2.61 0.98; O 2.63 -1.58 -1.16; O -2.24 1.28 2.04; O -0.13 -0.76 3.22; O -1.75 -2.46 1.36; O 0.91 -2.97 1.24; O 0.41 2.32 2.43"}, "cell's_gap_eV": {"r²SCAN": 1.3, "HSE06": 2.52, "DD-PBE0": 3.59, "HISS": 3.4, "HSE06, relaxed": 2.54}, "calculated_static_permittivity_in_the_correction": 11.1, "charges": [{"charge": "+1", "starting_structures": "26", "it_is": "a fluoride ion", "its_anions": [{"atom": "F", "its_metals_(and_how_many_O_each_has)": "Zn at 1.96 Å (3 O), Zn at 2.18 Å (4 O), Zn at 2.18 Å (3 O)", "Bader_charge_e": -0.8}], "from_the_chosen_site_Å": 0.15, "film's_change": {"furthest_move": "Zn by 0.83 Å", "move_over_0.5_Å": "4 Zn and 1 O", "bonds_broken": "3 Zn–O", "bonds_made": "5 Zn–O"}, "atoms_within_3.5_Å_xyz": "F 0.00 0.00 0.00; Zn -0.34 0.61 1.83; Zn 0.30 -2.10 -0.48; Zn 1.89 0.32 -1.04; O 2.61 1.07 0.53; Zn -0.79 1.42 -2.42; O -2.34 0.47 -1.81; O 2.33 -1.51 -1.20; O 1.22 1.57 -2.33; Zn -3.01 0.72 0.18; O -1.25 -2.39 -1.63; O -1.75 -2.34 1.37; O 0.95 -2.91 1.17; O -2.24 1.36 1.97; O -0.07 -0.66 3.22; Zn 1.65 2.74 0.82; O 0.39 2.41 2.30", "its_own_atoms'_wavenumbers_cm⁻¹": [354, 231, 187], "formation_energy_eV": {"r²SCAN": -0.6, "HSE06": -0.29, "DD-PBE0": 0.16, "HISS": 0.14, "HSE06, relaxed": -0.28}, "of_which_the_images'_correction_in_r²SCAN_eV": 0.12, "to_add_for_a_free_energy_eV": {"against": "1 bar of F₂ and 0.2 bar of O₂"}}, {"charge": "−1", "starting_structures": "41, of which 24 shared their charge with a band, or had no bond to hold it", "it_is": "a fluoride ion, with two electrons trapped near it", "its_anions": [{"atom": "F", "its_metals_(and_how_many_O_each_has)": "Zn at 2.03 Å (2 O), Zn at 2.11 Å (4 O), Zn at 2.16 Å (3 O)", "Bader_charge_e": -0.81}], "trapped_electrons": {"of_the_highest_filled_level": "Zn with 2 O has 16% (and gains 0.42 e), Zn with 3 O has 15% (and gains 0.38 e), Zn with 3 O has 11% (and gains 0.34 e)", "closest_of_those_metals": "Zn–Zn at 2.45 Å, against 2.97 in the perfect film"}, "from_the_chosen_site_Å": 1.1, "film's_change": {"furthest_move": "O by 1.52 Å", "move_over_0.5_Å": "3 O and 3 Zn", "bonds_broken": "5 Zn–O", "bonds_made": "1 Ga–O and 3 Zn–O"}, "atoms_within_3.5_Å_xyz": "F 0.00 0.00 0.00; Zn 1.31 0.81 1.32; Zn -1.88 0.96 0.03; Zn 1.11 -1.72 -0.71; O -1.39 0.68 -2.21; Zn -1.80 -2.04 -0.41; O -1.40 1.71 1.83; O -0.36 -2.24 -1.86; O -1.08 -2.42 1.29; O 0.87 -0.35 2.82; Zn 2.78 0.67 -0.85; Zn 0.24 1.59 -2.57; O -3.12 -0.55 -0.12; Zn -1.14 -1.26 2.71; O 1.80 -2.63 0.90; O 2.74 -1.12 -1.62", "its_own_atoms'_wavenumbers_cm⁻¹": [331, 250, 163], "trapped_electrons'_Kohn–Sham_level_from_the_conduction_edge_eV": {"r²SCAN": -0.66, "HSE06": -1.41, "DD-PBE0": -2.37, "HISS": -1.96, "HSE06, relaxed": -1.35}, "formation_energy_eV": {"r²SCAN": 0.52, "HSE06": 0.37, "DD-PBE0": -0.05, "HISS": 0.19, "HSE06, relaxed": 0.35}, "of_which_the_images'_correction_in_r²SCAN_eV": 0.13, "to_add_for_a_free_energy_eV": {"against": "1 bar of F₂ and 0.2 bar of O₂"}}], "between_the_charges'_forms_in_r²SCAN_Å": {"+1 and −1": 1.0}, "levels_from_the_conduction_edge_eV": {"(+1/−1)": {"r²SCAN": 0.56, "HSE06": 0.33, "DD-PBE0": -0.11, "HISS": 0.03, "HSE06, relaxed": 0.32}}, "stablest_of_these_charges_at_the_conduction_edge,_before_any_hop": {"r²SCAN": "+1", "HSE06": "+1", "DD-PBE0": "−1", "HISS": "+1", "HSE06, relaxed": "+1"}, "those_methods_agree_on_it": false, "formation_energy_of_this_site's_bare_vacancy,_before_any_settling_elsewhere,_by_charge_eV": {"+2": {"r²SCAN": 3.86, "HSE06": 4.27, "DD-PBE0": 5.29, "HISS": 5.53, "HSE06, relaxed": 4.27}, "0": {"r²SCAN": 3.8, "HSE06": 3.65, "DD-PBE0": 3.75, "HISS": 4.13, "HSE06, relaxed": 3.63}}, "energy_of_filling_it_from_½F₂,_with_electrons_at_the_conduction_edge_eV": {"from charge 0 to +1": {"r²SCAN": -4.41, "HSE06": -3.94, "DD-PBE0": -3.58, "HISS": -3.99, "HSE06, relaxed": -3.91}, "from charge +2 to +1": {"r²SCAN": -4.46, "HSE06": -4.56, "DD-PBE0": -5.12, "HISS": -5.39, "HSE06, relaxed": -4.55}}, "if_it_parts_into_that_vacancy_and_a_distant_ion": {"added_ions_compared_in_this_cell": 2, "formation_energy_of_the_lowest_at_−1_eV": {"r²SCAN": -3.6, "HSE06": -3.63, "DD-PBE0": -4.15, "HISS": -4.29, "HSE06, relaxed": -3.63}, "its_sum_with_the_neutral_vacancy's_eV": {"r²SCAN": 0.2, "HSE06": 0.02, "DD-PBE0": -0.4, "HISS": -0.16, "HSE06, relaxed": 0.0}, "that_sum_over_the_searched_form_at_−1_eV": {"r²SCAN": -0.31, "HSE06": -0.35, "DD-PBE0": -0.35, "HISS": -0.35, "HSE06, relaxed": -0.35}, "level_(+1/−1)_with_that_sum,_from_the_conduction_edge_eV": {"r²SCAN": 0.4, "HSE06": 0.16, "DD-PBE0": -0.28, "HISS": -0.15, "HSE06, relaxed": 0.14}}, "notes": ["At charge −1, the film doesn't go back once the defect is undone, but in r²SCAN stays 0.31 eV over where it began.", "In r²SCAN, HSE06, HISS and relaxed HSE06 it's a shallow donor here, unless the ion can leave its site behind, and this form at −1 is at most metastable."], "note_on_the_runs": "A run of rough relaxations has up to four, with the time of all and the steps of the longest.", "run_times": ["rough r²SCAN relaxations of a search, in our DFT code, 35 runs (150 atoms): 62 to 3,762 s each on 4 vCPUs (AMD EPYC, Intel Xeon).", "relaxations with a learned potential, and not DFT (150 atoms): 4 s on one shared H100.", "r²SCAN relaxation and single point, in our DFT code, 4 runs (150 atoms): 203 to 483 s each on 8 vCPUs (Intel Xeon).", "single points in HSE06, DD-PBE0, HISS, with the search for lower states, in our DFT code, 2 runs (150 atoms): 35 to 36 s each on one H100.", "HSE06 relaxation and single point, in our DFT code, 2 runs (150 atoms): 20 to 22 s each on one H100.", "r²SCAN force constants by finite differences, in our DFT code, 3 runs (150 atoms): 154 to 330 s each on 8 vCPUs (AMD EPYC, Intel Xeon).", "the molecule F₂ in each method, with its modes, in our DFT code (2 atoms): 238 s on 8 vCPUs (AMD EPYC 9755).", "the molecule O₂ in each method, in our DFT code (2 atoms): 270 s on 8 vCPUs (AMD EPYC).", "single points in HSE06, DD-PBE0, HISS, with the search for lower states, in our DFT code (150 atoms): 496 s on 16 vCPUs (AMD EPYC).", "HSE06 relaxation and single point, in our DFT code (150 atoms): 290 s on 16 vCPUs (AMD EPYC).", "single points in r²SCAN, HSE06, DD-PBE0, HISS, with the search for lower states, in our DFT code (150 atoms): 4,962 s on 16 vCPUs (Intel Xeon).", "single points in HSE06, with the search for lower states, in our DFT code (150 atoms): 33 s on one H100."]}